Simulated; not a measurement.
{"material": "amorphous SiO₂/largely crystalline HfO₂ with an oxide layer of 75% Sn and 25% Tm", "family": "dipole layers between amorphous silica and largely crystalline hafnia", "design": {"dopant": "Sn", "codopant": "Tm", "share": 25}, "added_cations_1e14_per_cm2": {"Sn": 5.44, "Tm": 1.81}, "method": "Learned potentials made this structure. NEP89 quenched the two films, and PET-MAD relaxed them, and then, with every mass set to 25 u, melted the middle of the stack at 5000 K, held it at 3200 K for 4.5 ps, cooled it to 1400 K in 9 ps and then to 100 K, and relaxed it. r²SCAN in our DFT code at 500 eV (PAW, Γ point, dipole correction) then relaxed it for up to 12 steps, towards 0.12 eV/Å. Atoms tagged 0 stayed where the potentials put them, and those tagged 2 moved as one body. The undoped stacks' and crystalline oxides' values were calculated beforehand in our DFT code, with the same PAW files. A threshold shift is the vacuum step of a blank, which is the same stack with a layer of HfO₂, less this stack's. The learned potential is poor for open 4f shells, so it melted Lu in place of Tm, and only the DFT relaxation tells the two apart. There Tm is trivalent, with its 4f electrons held in the core, so their levels are left out of the gap.", "check_against_measurements": "This method missed its check: for six elements, differences between mean shifts were 0.32 V off, where 0.25 was allowed and predicting no change gives 0.44. That supports a large change's direction, and not its size. The other quantities are unchecked. No measured shift was compared for Sn. No measured shift was compared for Tm.", "limits": "There is no silicon channel, gate metal or fixed charge, and the layer was put at the interface by hand. The potentials have no explicit long-range electrostatics. PET-MAD's energies favour large dipoles more than r²SCAN's do, so it probably exaggerates differences between layers. The slab's free faces can set its gap. The melt's height is fixed by an assumed volume for each oxide, which the added thickness mostly repeats.", "note": "This is one small glass. Its step scatters from glass to glass by 0.6 to 1.2 V, depending on the layer, so only the mean of many is a prediction. A state's shares are as our DFT code divides it among the atoms, and another division would give other shares.", "caution": "Some of these results are doubtful; see the notes after them.", "zero_of_the_shifts": "The blank only adds HfO₂ to HfO₂, which should shift nothing, yet its vacuum step lies 0.26 ± 0.05 V from that of the stack with no layer, for an unknown cause. So the zero of these shifts is unsure by about that much, and those from the blank were mostly more negative than the measured ones. This layer's mean shift is negative from the blank and positive from the stack with no layer, so the calculation doesn't show which way it moves a threshold.", "threshold_shift_of_all_cells_V": {"mean": -0.07, "standard_error": 0.075, "cells": 117, "mean_from_the_stack_with_no_layer": 0.19}, "r2SCAN": {"vacuum_step_hafnia_less_silica_eV": -1.487, "slab_gap_eV": 2.932, "highest_filled_state_shares": {"Si": 0.02, "O": 0.96, "Hf": 0.0, "Sn": 0.01, "Tm": 0.01}, "lowest_empty_state_shares": {"Si": 0.03, "O": 0.58, "Hf": 0.05, "Sn": 0.34, "Tm": 0.01}, "threshold_shift_V": 0.246, "largest_force_left_eV_per_angstrom": 0.116, "dopants": {"Sn": {"effective_coordination_number": 4.96, "oxygen_bond_angstrom": 2.025, "share_of_its_oxygens_on_Si": 0.38, "share_of_its_oxygens_on_Hf": 0.62}, "Tm": {"effective_coordination_number": 4.91, "oxygen_bond_angstrom": 2.178, "share_of_its_oxygens_on_Si": 0.64, "share_of_its_oxygens_on_Hf": 0.36}}, "Si_O_Si_bridges": 40, "oxygens_on_one_Si": 16, "O_O_bonds": 0}, "structure_from_the_learned_potentials": {"cell_angstrom": [10.5, 10.5, 29.0], "elements": "Si Si O O O O Si Si O Si Si Si O O Si O O O O O Si Si Si O Si Si O O Si Si O Si O O O O O Si Si O O O O O O O O O O O Si O Si O O O Si O O O Si O O O O O O O O Si Si O O O O O Hf Hf Hf O O O Hf O O O O O Hf O Hf O Hf O O O O Hf O O Hf O Hf Hf Hf O O Hf Hf O Hf O O O O O Hf O O O O O Hf Hf Hf O Hf O Hf O O O O O O Hf O O O O O Hf O Hf O Sn O O O Tm O O Sn Sn O O O O O Sn O O Sn Sn Tm O O", "tags": "11101110100010000010101010011111000100001110011001001010010111100110010111211111121212222121212112221222111211222212111221212112221111222222112111111111111111111111111", "positions_angstrom": [[0.58, 3.684, 15.265], [8.22, 0.957, 9.129], [1.954, 5.701, 9.491], [2.651, 1.291, 7.141], [7.353, 2.334, 16.415], [4.999, 7.214, 11.945], [2.717, 7.996, 15.471], [8.625, 1.405, 6.032], [7.384, 6.396, 12.369], [2.862, 2.906, 7.072], [1.826, 6.92, 8.425], [10.411, 3.842, 5.982], [3.331, 9.36, 11.146], [6.499, 3.457, 7.305], [7.624, 4.631, 7.349], [4.256, 3.054, 6.15], [7.015, 5.874, 6.525], [8.949, 10.359, 5.609], [5.301, 4.968, 13.092], [7.37, 8.236, 5.484], [0.133, 0.297, 11.036], [3.783, 0.12, 7.179], [2.594, 4.284, 9.93], [3.461, 9.398, 6.148], [5.887, 6.464, 13.053], [7.291, 8.768, 8.69], [8.755, 1.414, 7.675], [3.096, 9.35, 16.214], [8.781, 5.482, 12.477], [7.748, 3.929, 10.185], [8.628, 10.478, 14.182], [5.084, 3.998, 11.829], [2.096, 7.242, 5.278], [6.136, 8.044, 7.8], [7.091, 1.838, 5.546], [0.884, 3.58, 13.638], [9.135, 4.276, 6.895], [0.604, 6.722, 5.766], [6.324, 7.329, 6.336], [3.176, 3.6, 8.53], [2.553, 1.811, 12.779], [0.119, 1.617, 11.969], [7.874, 2.342, 9.866], [7.843, 4.937, 8.913], [9.776, 2.42, 5.4], [7.591, 7.97, 10.002], [1.678, 8.321, 9.23], [1.421, 3.504, 6.565], [3.222, 7.095, 7.601], [8.844, 4.375, 11.281], [3.409, 7.758, 6.123], [8.639, 8.682, 7.731], [4.033, 1.682, 13.444], [4.869, 7.239, 5.614], [1.014, 8.048, 15.173], [10.0, 7.893, 5.501], [8.78, 8.806, 6.082], [1.442, 0.208, 10.096], [7.026, 10.352, 8.938], [6.291, 4.085, 10.809], [1.282, 2.713, 12.311], [5.024, 2.514, 12.487], [1.516, 3.476, 10.883], [5.224, 0.85, 6.954], [3.758, 9.966, 8.64], [9.802, 6.681, 12.246], [3.807, 4.436, 10.969], [0.204, 5.249, 5.145], [0.657, 6.54, 7.383], [2.602, 9.572, 9.76], [5.748, 2.313, 6.433], [9.297, 0.183, 10.114], [7.418, 9.864, 16.365], [3.686, 2.593, 19.941], [7.991, 2.527, 23.849], [1.252, 0.967, 18.131], [10.008, 6.937, 16.269], [4.857, 4.306, 19.718], [4.923, 7.949, 19.76], [8.486, 4.269, 18.418], [3.882, 1.649, 17.611], [2.742, 6.032, 23.843], [7.546, 9.513, 18.465], [10.433, 2.53, 23.792], [9.041, 9.55, 19.821], [7.993, 6.026, 23.844], [2.735, 9.531, 23.847], [10.387, 7.783, 21.836], [9.138, 7.779, 23.422], [8.173, 5.905, 16.489], [6.551, 9.527, 22.322], [1.011, 9.496, 20.199], [9.139, 0.776, 23.424], [1.115, 6.128, 20.171], [7.664, 4.274, 22.033], [2.93, 6.719, 16.457], [9.07, 6.179, 19.925], [3.885, 0.778, 23.422], [5.137, 0.777, 21.838], [7.666, 0.775, 22.036], [2.166, 2.716, 18.493], [5.138, 7.776, 21.835], [3.885, 7.78, 23.419], [3.888, 4.279, 23.424], [10.382, 0.683, 19.664], [3.297, 7.975, 13.975], [9.093, 2.395, 19.93], [1.302, 6.032, 22.316], [8.887, 0.997, 15.926], [6.067, 7.212, 14.511], [6.551, 6.026, 22.321], [7.665, 7.778, 22.034], [5.137, 4.278, 21.839], [10.389, 0.778, 21.836], [3.878, 9.571, 19.436], [10.434, 6.031, 23.789], [2.257, 5.971, 18.205], [5.993, 3.838, 18.131], [1.034, 2.547, 20.2], [2.415, 7.783, 22.028], [2.416, 0.782, 22.031], [6.336, 9.475, 20.222], [6.55, 2.524, 22.322], [7.546, 2.436, 18.633], [1.299, 9.532, 22.317], [6.26, 2.579, 20.241], [4.801, 0.818, 19.686], [10.429, 9.532, 23.792], [1.302, 2.531, 22.319], [2.74, 2.531, 23.848], [0.331, 5.238, 15.705], [0.94, 4.369, 18.336], [0.75, 7.314, 17.874], [6.298, 5.867, 20.095], [5.176, 9.527, 23.79], [9.138, 4.276, 23.42], [5.182, 2.527, 23.796], [5.184, 6.031, 23.795], [7.987, 9.528, 23.855], [2.416, 4.28, 22.033], [3.518, 4.275, 17.873], [10.051, 4.304, 19.796], [10.388, 4.277, 21.834], [10.321, 7.843, 19.681], [6.667, 9.193, 12.791], [7.805, 4.163, 15.556], [1.661, 2.922, 16.199], [10.416, 9.508, 12.098], [4.428, 0.141, 13.612], [2.404, 0.747, 16.195], [8.618, 4.696, 13.865], [9.605, 2.943, 15.566], [4.793, 3.174, 16.555], [7.193, 8.888, 14.681], [6.349, 0.736, 18.43], [6.301, 7.771, 18.262], [3.795, 6.234, 19.507], [8.873, 7.863, 17.921], [5.85, 4.383, 15.467], [7.615, 6.158, 18.493], [0.375, 0.358, 15.409], [3.938, 2.155, 15.006], [10.429, 9.418, 14.113], [4.46, 8.932, 12.658], [8.447, 8.272, 11.741], [9.041, 7.993, 14.72], [8.96, 0.753, 17.946]]}, "structure_after_r2SCAN": {"cell_angstrom": [10.5, 10.5, 29.0], "elements": "Si Si O O O O Si Si O Si Si Si O O Si O O O O O Si Si Si O Si Si O O Si Si O Si O O O O O Si Si O O O O O O O O O O O Si O Si O O O Si O O O Si O O O O O O O O Si Si O O O O O Hf Hf Hf O O O Hf O O O O O Hf O Hf O Hf O O O O Hf O O Hf O Hf Hf Hf O O Hf Hf O Hf O O O O O Hf O O O O O Hf Hf Hf O Hf O Hf O O O O O O Hf O O O O O Hf O Hf O Sn O O O Tm O O Sn Sn O O O O O Sn O O Sn Sn Tm O O", "tags": "11101110100010000010101010011111000100001110011001001010010111100110010111211111121212222121212112221222111211222212111221212112221111222222112111111111111111111111111", "positions_angstrom": [[0.733, 3.784, 15.184], [8.212, 0.961, 9.126], [1.917, 5.696, 9.477], [2.651, 1.291, 7.141], [7.489, 2.439, 16.259], [5.147, 7.29, 11.843], [2.86, 8.09, 15.344], [8.625, 1.405, 6.032], [7.499, 6.408, 12.337], [2.862, 2.906, 7.072], [1.826, 6.92, 8.425], [10.411, 3.842, 5.982], [3.323, 9.425, 11.143], [6.499, 3.457, 7.305], [7.624, 4.631, 7.349], [4.256, 3.054, 6.15], [7.015, 5.874, 6.525], [8.949, 10.359, 5.609], [5.328, 5.064, 13.044], [7.37, 8.236, 5.484], [0.181, 0.333, 10.974], [3.783, 0.12, 7.179], [2.616, 4.313, 9.908], [3.461, 9.398, 6.148], [5.992, 6.533, 12.984], [7.291, 8.768, 8.69], [8.755, 1.414, 7.675], [3.246, 9.434, 16.102], [8.895, 5.496, 12.39], [7.764, 3.93, 10.172], [8.764, 10.576, 14.045], [5.097, 4.112, 11.77], [2.096, 7.242, 5.278], [6.136, 8.044, 7.8], [7.091, 1.838, 5.546], [0.99, 3.634, 13.559], [9.135, 4.276, 6.895], [0.604, 6.722, 5.766], [6.324, 7.329, 6.336], [3.176, 3.6, 8.53], [2.592, 1.772, 12.792], [0.171, 1.629, 11.941], [7.847, 2.338, 9.866], [7.843, 4.937, 8.913], [9.776, 2.42, 5.4], [7.612, 7.972, 9.994], [1.679, 8.322, 9.236], [1.421, 3.504, 6.565], [3.222, 7.095, 7.601], [8.9, 4.345, 11.237], [3.409, 7.758, 6.123], [8.639, 8.682, 7.731], [4.126, 1.733, 13.347], [4.869, 7.239, 5.614], [1.153, 8.165, 15.044], [10.0, 7.893, 5.501], [8.78, 8.806, 6.082], [1.462, 0.254, 10.004], [7.026, 10.352, 8.938], [6.319, 4.173, 10.777], [1.354, 2.704, 12.279], [5.021, 2.6, 12.344], [1.6, 3.435, 10.849], [5.224, 0.85, 6.954], [3.758, 9.966, 8.64], [9.922, 6.676, 12.118], [3.824, 4.576, 10.926], [0.204, 5.249, 5.145], [0.657, 6.54, 7.383], [2.603, 9.582, 9.741], [5.748, 2.313, 6.433], [9.312, 0.2, 10.103], [7.57, 9.98, 16.227], [3.886, 2.739, 19.807], [8.21, 2.669, 23.696], [1.439, 1.09, 17.984], [10.185, 7.044, 16.13], [5.048, 4.446, 19.579], [5.117, 8.092, 19.618], [8.657, 4.405, 18.282], [4.065, 1.763, 17.476], [2.96, 6.174, 23.689], [7.734, 9.644, 18.327], [10.652, 2.672, 23.638], [9.242, 9.685, 19.671], [8.212, 6.168, 23.69], [2.953, 9.673, 23.693], [10.606, 7.925, 21.682], [9.356, 7.921, 23.268], [8.338, 6.042, 16.363], [6.77, 9.669, 22.168], [1.215, 9.632, 20.04], [9.357, 0.918, 23.27], [1.339, 6.282, 20.018], [7.883, 4.416, 21.879], [3.082, 6.804, 16.305], [9.281, 6.308, 19.778], [4.104, 0.92, 23.268], [5.356, 0.919, 21.684], [7.885, 0.917, 21.882], [2.352, 2.84, 18.352], [5.356, 7.918, 21.681], [4.104, 7.922, 23.265], [4.106, 4.421, 23.27], [10.579, 0.809, 19.511], [3.422, 8.062, 13.847], [9.289, 2.523, 19.775], [1.52, 6.174, 22.162], [9.026, 1.107, 15.785], [6.187, 7.316, 14.426], [6.77, 6.168, 22.167], [7.884, 7.92, 21.88], [5.356, 4.419, 21.685], [10.607, 0.92, 21.682], [4.074, 9.715, 19.332], [10.653, 6.173, 23.635], [2.443, 6.09, 18.064], [6.168, 3.943, 17.989], [1.231, 2.68, 20.051], [2.634, 7.924, 21.874], [2.635, 0.923, 21.877], [6.545, 9.6, 20.072], [6.769, 2.666, 22.168], [7.731, 2.557, 18.49], [1.517, 9.674, 22.163], [6.468, 2.719, 20.095], [4.993, 0.963, 19.55], [10.648, 9.674, 23.638], [1.521, 2.672, 22.165], [2.959, 2.673, 23.694], [0.513, 5.348, 15.586], [1.121, 4.491, 18.201], [0.929, 7.422, 17.724], [6.51, 6.002, 19.947], [5.395, 9.669, 23.636], [9.357, 4.417, 23.266], [5.401, 2.669, 23.642], [5.402, 6.173, 23.641], [8.205, 9.669, 23.701], [2.635, 4.422, 21.879], [3.698, 4.395, 17.725], [10.237, 4.419, 19.652], [10.607, 4.418, 21.68], [10.532, 7.981, 19.53], [6.787, 9.277, 12.68], [7.968, 4.285, 15.484], [1.845, 3.032, 16.083], [10.564, 9.529, 12.013], [4.589, 0.213, 13.509], [2.576, 0.852, 16.058], [8.797, 4.726, 13.791], [9.773, 3.056, 15.543], [4.968, 3.294, 16.422], [7.323, 8.978, 14.561], [6.534, 0.865, 18.292], [6.489, 7.903, 18.114], [4.009, 6.371, 19.342], [9.061, 7.996, 17.782], [6.022, 4.517, 15.36], [7.815, 6.309, 18.362], [0.516, 0.468, 15.284], [4.116, 2.248, 14.894], [10.554, 9.525, 14.007], [4.591, 9.001, 12.545], [8.588, 8.288, 11.674], [9.178, 8.084, 14.57], [9.132, 0.877, 17.796]]}, "notes_on_the_results": {"known_limit": "Where our DFT code holds a lanthanide's 4f shell in the core, it uses pslibrary's PAW files with an added f projector. That projector was set by agreement with VASP, so a repeat in VASP isn't wholly independent. "}, "run_times": ["melt and quench of 2 cells with the learned potential PET-MAD, 64 runs (167 atoms): 2,134 to 5,450 s each on 4 vCPUs (AMD EPYC, Intel Xeon).", "r²SCAN relaxation in our DFT code, 127 runs (167 atoms): 148 to 1,973 s each on 16 vCPUs (AMD EPYC, Intel Xeon).", "HSE06 single point in our DFT code, 4 runs (167 atoms): 492 to 807 s each on 16 vCPUs (AMD EPYC)."]}